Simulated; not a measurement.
{"formula": "Sc3MgRh4", "space_group": "R-3m", "property": "relaxed structure and formation energy", "method": {"name": "r²SCAN", "program": "dft", "known_error": "On alloys and other crystals with few anions or none in our tests, it missed measured formation enthalpies by 0.05 eV per atom and volumes by 1.5% on average. Its competing phases and elements may have used any of our builds. Put on one zero, their energies agreed within 0.13 meV per atom in nine of ten, but about one magnetic run in fifty ended in another state."}, "notes": ["A learned potential took the relaxation's first steps, and DFT finished it. No distortion of lower symmetry was looked for, except any that an order of spins or orbitals brings, so the crystal may be unstable against one.", "The hull is built from a list of measured and predicted phases of these elements, in the same method. Most of those were relaxed by a learned potential and then loosely by DFT, which in a few left the potential's cell as it was.", "In our tests the cohesive energies of 22 transition metals missed by 0.4 eV per atom on average, and a compound carries its elements' errors in proportion.", "The states at the Fermi level are averaged over about 0.1 eV.", "A label such as Sc1 counts that element's sites, in the structure's order.", "The formation energy is relative to hcp Sc (ferromagnetic in r²SCAN, unlike the real metal; the moments lower that metal by about 40 meV per Sc atom), hcp Mg and fcc Rh.", "Our list of phases has no other structure of this formula, so none was compared."], "values": {"formation_energy_eV_per_atom": -0.976, "energy_above_hull_meV_per_atom": 0, "cohesive_energy_eV_per_atom": 5.42, "band_gap_eV": 0.0, "states_at_fermi_level_per_eV_per_atom": 0.3, "unenhanced_sommerfeld_coefficient_mJ_per_K2_per_mol_of_atoms": 0.71, "density_g_per_cm3": 7.38, "volume_Å3_per_atom": 16.06, "magnetic_order": "none", "dimensions_of_bonding": 3, "is_polar": false, "nearest_neighbours_Å": {"Sc–Rh": 2.7, "Mg–Rh": 2.76}, "neighbours": {"Sc1": "8 Rh (2 at 2.72 and 6 at 2.75 Å) and 6 Sc at 3.23 Å", "Sc2": "8 Rh at 2.70 to 2.81 Å, 3 Mg at 3.13 Å and 3 Sc at 3.23 Å", "Mg": "8 Rh at 2.76 Å and 6 Sc at 3.13 Å", "Rh1": "5 Sc (1 at 2.70 and 4 at 2.72 Å), 3 Mg at 2.76 Å and 6 Rh (3 at 3.17 and 3 at 3.21 Å)", "Rh2": "7 Sc (3 at 2.75, 3 at 2.79 and 1 at 2.81 Å), 1 Mg at 2.76 Å and 6 Rh (3 at 3.16 and 3 at 3.17 Å)"}, "lowest_mixture_of_other_formulas": [{"formula": "Sc5MgRh6", "space_group": "Immm", "share_of_atoms": 0.5, "formation_energy_eV_per_atom": -1.013, "structure_is_from": "Alexandria"}, {"formula": "Sc2MgRh3", "space_group": "P-3m1", "share_of_atoms": 0.5, "formation_energy_eV_per_atom": -0.94, "structure_is_by_analogy": true}], "energy_above_that_mixture_meV_per_atom": 0}, "structure": {"cell": {"a": 4.5, "c": 21.981}, "sites": [["Sc", "3a", 0, 0, 0], ["Sc", "6c", 0, 0, 0.2464], ["Mg", "3b", 0, 0, 0.5], ["Rh", "6c", 0, 0, 0.1237], ["Rh", "6c", 0, 0, 0.3744]], "relaxed_in": "r²SCAN", "before_relaxation": {"source": "a calculated one from the Alexandria database", "space_group": "R-3m", "cell": {"a": 4.525, "c": 22.163}, "sites": [["Sc", "3a", 0, 0, 0], ["Sc", "6c", 0, 0, 0.2466], ["Mg", "3b", 0, 0, 0.5], ["Rh", "6c", 0, 0, 0.1238], ["Rh", "6c", 0, 0, 0.3744]]}}, "notes_on_the_results": {"notes": ["The relaxed crystal is itself among the listed phases, one from Alexandria.", "No lower state came from starting with parallel spins."]}, "run_times": {"relaxation_and_ground_state": ["The learned potential PET-MAD, first guess at the structure, which DFT may not use (8 atoms): 16 s on 4 vCPUs (AMD EPYC).", "r²SCAN single point, 5 runs (8 atoms): from 8 s (108 k-points, spin-polarised) to 15 s (864 k-points) on 4 vCPUs (AMD EPYC), summing to 54 s.", "r²SCAN relaxation (8 atoms, 338 k-points, 5 steps): 16 s on 4 vCPUs (AMD EPYC).", "r²SCAN single point with band energies (8 atoms, 392 k-points, bands at 180 k-points): 8 s on 16 vCPUs (AMD EPYC).", "Together these used 7.9 vCPU-minutes."]}}